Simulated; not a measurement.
{"formula": "CuGaO2", "space_group": "R-3m", "property": "point defect", "of": {"defect": "Mg on Cu's site"}, "method": {"name": "r²SCAN supercell at one k-point, searched from several starting structures in PBEsol, corrected for its size, and set against HSE06's band edges", "program": "VASP 6.6.1, with our DFT code for the band edges and the permittivity, and pydefect 0.10.1 for the correction", "known_error": "Twenty donors' levels were 0.15 eV from measured ones on average, but the seven deeper than 0.1 eV were 0.4 off and the worst 1.4; formation energies were 0.5 eV off for Schottky and Frenkel pairs, nearly all in halides, and a like calculation of neutral oxygen vacancies was 0.8 eV off."}, "notes": ["Charges from +1 to −1 were calculated, in a supercell of 80 atoms whose images lie 10.3 Å apart. There, at one mean-value k-point, away from Γ, VASP relaxed six defect structures with PBEsol, and then, with r²SCAN, the best at each charge that the defect held. A relaxation stops, often at its first step in the second functional, once it is predicted to gain under 4 meV more in the first or 8 meV in the second, and that gain is counted. One that runs out of steps may have up to 50 meV left. The size correction (after Kumagai and Oba) uses a static permittivity of 6.9 to 11.3 by axis.", "O₂ is taken as no richer than at 1000 K and 1 bar, and all else is at 0 K.", "The remaining notes are on the crystal's structure and ground state.", "r²SCAN puts Cu's and Ag's filled d levels too high, so such a compound's gap is typically 0.8 to 1.5 eV too narrow, and can close."], "caution": "Some of these results are doubtful; see the notes after them.", "structure": {"cell": {"a": 2.966, "c": 17.149}, "sites": [["Cu", "3a", 0, 0, 0], ["Ga", "3b", 0, 0, 0.5], ["O", "6c", 0, 0, 0.1079]], "relaxed_in": "r²SCAN", "starting_structure": "a calculated one from the Materials Project"}, "values": {"host_band_gap_eV": 2.45, "stable_charges": [1, 0], "further_charges_may_be_stable": true, "transition_levels": [{"charges": "+1/0", "above_valence_band_eV": 2.38, "below_conduction_band_eV": 0.07, "kind": "shallow donor"}], "formation_energy_with_fermi_level_at_valence_band_top_eV": {"+1": 1.4, "0": 3.78}, "formation_energy_with_fermi_level_in_mid_gap_eV": 2.63, "growth_for_these_energies": {"favours_the_defect": "most", "chemical_potentials_from_elements_at_0_K_eV": {"Mg": -4.67, "Cu": 0.0}, "in_equilibrium_with": ["elemental Cu", "solid MgGa₂O₄ from OQMD"]}}, "ground_state": {"method": "r²SCAN", "program": "our DFT code", "energy_above_hull_meV_per_atom": 0, "magnetic_order": "none"}, "notes_on_the_results": {"notes": ["Aligned by the mean electrostatic potential, HSE06's valence-band top lies 0.83 eV below r²SCAN's, and its conduction-band bottom 0.31 eV above r²SCAN's, whose gap is 1.31 eV with the supercell's settings. Unless it is said below, a deep level stays put while those edges move, so its depth changes by that edge's shift.", "The level (+1/0) is shallow: no deeper state of its electron was found by a search that began in PBEsol, and a hydrogen-like model with a calculated band mass of 0.49 free-electron masses binds it by roughly 0.072 eV.", "At a charge of +1, it has 2 O at 1.89 Å, where Cu had 2 O at 1.85 Å.", "At a charge of −1 the extra electrons spread widely from each of the search's usual starting structures that settled in PBEsol, whose conduction band lies too low. So two distorted starting structures were relaxed again at a k-point where that band lies 0.82 eV higher. None gave a settled structure with those electrons localised in the gap. A DX centre isn't ruled out.", "Only the nearest neighbours are listed, so longer bonds may be left out. HSE06 often makes so wide a gap too narrow, by a few tenths of an eV or, in the widest, by over 2 eV, so levels may lie further from one edge or both than is given, and one just inside the true gap may be missed. The edges' error also passes into the formation energies of charged states, and of those with a shallow or localised carrier."]}, "run_times": {"this_property": ["Our DFT code, r²SCAN single point (4 atoms, 256 k-points): 2 s on 4 vCPUs (AMD EPYC).", "Our DFT code, HSE06 single point with band energies (4 atoms, 432 k-points, bands at 2 k-points): 19 s on 16 vCPUs (AMD EPYC).", "Our DFT code, r²SCAN single point with band energies (4 atoms, 400 k-points, bands at 4 k-points): 3 s on 4 vCPUs (AMD EPYC).", "Our DFT code, r²SCAN DFPT Γ-point phonons, permittivity and Born charges with their ground state (4 atoms, 432 k-points, further k-points of its own for the field's response): 21 s on 4 vCPUs (AMD EPYC).", "pydefect, finite-size charge corrections, 5 runs: 2 to 3 s each on 4 vCPUs (AMD EPYC), summing to 13 s.", "Its runs, timed or not, include those on the perfect crystal, and any on an element, but not those behind its hull of competing phases."]}}